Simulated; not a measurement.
{"subject": "β-Ga₂O₃ with W on 2.5% of the Ga sites (9.5×10²⁰ cm⁻³)", "series": ["Dopants on 2.5% of the Ga sites of β-Ga₂O₃ (9.5×10²⁰ cm⁻³)", "W on Ga in β-Ga₂O₃"], "host": {"name": "β-Ga₂O₃", "space_group": "C2/m", "conventional_vectors_ang": {"a": [12.256, 0.0, 0.005], "b": [0.0, 3.04, 0.0], "c": [-1.389, 0.0, 5.641]}, "about": "Its lattice was relaxed beforehand in our DFT code, with r²SCAN.", "conduction_edge_at": "Γ", "valence_edge_at": "a point 0.70 Å⁻¹ from Γ"}, "cell": {"about": "One neutral dopant in a periodic cell with the undoped lattice, so the dopants form an ordered array, all of them substitutional, with no pairs, clusters or compensating defects. It doesn't show whether so much can be dissolved, or how much of it would be active in a real sample. In particular, one neutral dopant can't form a negative DX centre by taking another's electron.", "formula": "Ga39O60W", "nearest_dopants_apart_ang": 10.6, "vectors_ang": [[4.74, 7.599, 5.643], [-4.74, 7.599, -5.643], [-2.777, 0.0, 11.282]]}, "structure": {"method": "r²SCAN in VASP 6.6.1 (our patched build), on a k-mesh of 3×3×3, through Γ, with our own optimiser. PBEsol first relaxed 9 starts with no symmetry in a cell of 60 atoms: the dopant on each of the 2 distinct sites, and on the best one or two, with its neighbours moved out or in, with a bond broken in either of two ways, and shaken. r²SCAN then relaxed the lowest few there, each with the symmetry that it nearly had, and the best once more with no symmetry and a bond stretched. That search was repeated in a cell of 30 atoms, where free electrons cost more, and its best form, if new, was tried too. The lowest, and up to five others that might be lower at this concentration, were then relaxed in this cell. A form with less symmetry is taken only if it's lower by about 0.03 eV. In r²SCAN, a dopant whose valence differs from the replaced atom's began with a moment, and unless one is given lost it, or was lower without it. A hybrid's own relaxation, which wasn't run, might trap a carrier that this leaves free.", "known_error": "The search can miss a lower form for a dopant with two or more spare electrons. ", "site": "Ga 4i, beside 6 O", "point_group": "m", "keeps_the_site's_symmetry": true, "dopant's_move_ang": 0.03, "bonds_ang": ["O 2.062", "O 2.070", "O 2.070", "O 2.097", "O 2.134", "O 2.134"], "moment_bohr_magnetons": 2.92, "the_replaced_atom's_bonds_ang": ["O 1.938", "O 1.945", "O 1.945", "O 2.012", "O 2.073", "O 2.073"], "atoms_near_the_dopant_ang": ["W 0.000 0.000 0.000", "O 2.014 0.000 0.441", "O -0.382 1.629 1.219", "O -0.382 -1.629 1.219", "O -1.972 0.000 -0.714", "O 0.146 1.607 -1.396", "O 0.146 -1.607 -1.396", "Ga 0.003 3.096 0.025", "Ga 0.003 -3.096 0.025", "Ga -1.751 1.540 -2.095", "Ga -1.751 -1.540 -2.095", "Ga -3.260 0.000 0.643", "Ga 0.115 1.535 2.981", "Ga 0.115 -1.535 2.981", "Ga 2.959 -1.548 0.677", "Ga 2.959 1.548 0.677", "O 1.102 0.000 3.233", "O 2.469 0.000 -2.362", "Ga 1.498 1.532 -2.691", "Ga 1.498 -1.532 -2.691", "O -1.349 0.000 -3.224", "O 1.918 -3.037 0.362", "O 1.918 3.037 0.362", "O -2.744 0.000 2.405", "O -1.902 3.053 -0.670", "O -1.902 -3.053 -0.670"]}, "lattice_strain": {"method": "r²SCAN in VASP 6.6.1 (our patched build): the doped cell's stress, less the undoped cell's and corrected for the plane waves' cutoff and the forces left on its atoms, over the host's stiffness. This is the strain that would free the cell, to first order, averaged over the dopant's orientations. It includes the free carriers' own effect. The bands below are at the undoped lattice, and the gap's further change is the undoped host's under this strain, in r²SCAN.", "known_error": "Against measured lattices, for 17 dopants in Si, Ge, diamond, GaAs, GaSb and two oxides, the median error in the strain over the dopants' density was 0.25 Å³, or 9%, with every sign right, which passed our check. In those oxides, Nb's in SrTiO₃ was 1% too large, and Sn's in In₂O₃ 37% too small. It has no layered host. ", "mean_linear_strain_percent": 0.26, "by_axis_percent": {"along a": 0.266, "along b": 0.357, "normal to a and b": 0.158}, "linear_strain_over_the_dopants'_density_ang3": 2.74, "gap's_further_change_eV": -0.06}, "bands": {"method": "Each method is a self-consistent run in VASP 6.6.1 (our patched build) on the structure above, with a Gaussian smearing of 0.08 eV and no spin–orbit coupling. Our own script unfolds its orbitals by projecting them on the host's Bloch states. A doped cell's band edge is where most of the weight of the host's edge state has gone, so the dopant's own states may lie in the gap beyond it. Where the dopant splits degenerate states, an edge or valley is the mean of those that fold onto one k-point of the cell. Changes are from the same cell with no dopant, and an edge's own shift is against the mean potential at the cores of the host's atoms beyond the dopant's neighbours. A share on an atom is that of the weight within all the atoms' spheres. Carriers count as free where over half of their orbital (or 35%, if that gives a whole number of them) lies on the host's few states nearest the edge, or nearly all on its nearest dozen, and the edge itself holds some. Two filled orbitals that share one such state evenly count as one. The plane waves reach 430 eV, with the PAW files Ga_d_GW, O_GW and W_sv. The undoped host's Fermi surface for that many carriers comes from fine k-meshes of its primitive cell, in the same method, at 0 K, and gives the rigid bands' values. The unfolded band's shift and slope at one pair of k-points then give the values with the dopant, and those with the same carriers in a uniform background in its place. Those points lie away from the array's Bragg planes, on HSE06's surface for the nearest of 0.5, 1, 2 or 3 carriers in the cell. An ordered array also slows an orbital just by mixing in the host's states that it folds nearby, as a random alloy wouldn't. So the slope is divided by that which the same mixture of up to 14 of the nearest would have in the rigid bands. The Fermi level and the edges keep the array's repulsion between those states, except among nearly level ones, whose mean is taken. The optical mass is ne²/ε₀ωp², with ωp unscreened, so a measured plasma edge lies lower by about √ε∞. It has no enhancement by phonons. None of these functionals has the carriers' dynamical screening, which narrows a real doped crystal's gap, and only the hybrid has part of their exchange. The absorption edge is the lowest vertical transition that the carriers don't block, whether or not it's allowed, with no excitons or band tails. The band that holds no carriers is taken to shift as its edge does. The array folds host states near the conduction edge onto each other, and the dopant's self-consistent potential mixes them. The scattering potential is the root-mean-square matrix element between those that first become nearly level, about 1.19 eV from the edge and 0.67 Å⁻¹ apart, times the cell's volume. Where a second band is nearly level at the same wavevector, the mean includes the element with it too, which may be zero by symmetry. In the Born approximation the rate of scattering between them goes as its square. It isn't a mobility, and says nothing of scattering between other states. It's left out where the dopant mixes them strongly with further levels. Levels are from the doped cell's valence edge, and their ranges are over the k-points that were run. The dopant's own are the states with over a quarter of their weight on it, within the energies that were looked at.", "known_error": "The masses missed our check against measured plasma energies: for 10 pairs of host and dopant, HSE06's median error was 32%, and the meta-GGAs' 19 to 34%. In HSE06, Mo in In₂O₃ got no mass, and counts as a miss. P in Ge was within 1%, Sn in In₂O₃ about 10% too light, C in GaAs 45% too heavy, and Nb in SrTiO₃ 65% too light. Two labs' masses for Al in ZnO themselves differ by a factor of 1.8. The rise of the absorption edge, or of the Fermi level over the valence edge, missed our check: for 10 donors in oxides and GaN, HSE06's was always above the measured one, by a median of 0.24 eV, or 82%, and the meta-GGAs' by 0.23 to 0.29 eV. It had the right order in 39 of the 41 pairs of one lab's samples that differ by over 0.05 eV. The gap's narrowing by carriers missed our check: for Si in β-Ga₂O₃ and Zn in GaAs, HSE06 gave only about 12% of that inferred from measurements, and the meta-GGAs about 5%. Which of a dopant's carriers are bound, and its own levels, weren't checked against measurements, and one dopant in a cell can't be a mixture of charge states. Mo on 6.25% of In₂O₃'s In sites has no free electrons here in HSE06, though measured Mo-doped films have 2 to 5×10²⁰ cm⁻³. In our tests on F in ZnO and Al in Si, a cutoff of 620 eV with finer grids moved the meta-GGAs' change of gap, Fermi level and mass by at most 1%. For Al in 54 atoms of Si, a finer k-mesh moved HSE06's by 3%, 1% and under 1%. The array's shape matters. For 147 dopants in two shapes of cell, scaled to one concentration, r²SCAN's change of gap differed by a median of 0.012 eV (28% of it), and for one in ten by over 0.04 eV, or more than its own size. Between two shapes of cell, for 120 donors and acceptors in r²SCAN, the dopant's effect on the Fermi level differed by a median of 0.006 eV (2% of its depth), and for one in ten by over 0.04 eV (9%). Its effect on the mass differed by under 4% of the mass for nine in ten. ", "r²SCAN, a meta-GGA": {"k_mesh": "3×3×3, through Γ", "spin": "It was started with a moment, and the array's moments are all parallel. An edge's level is the two spins' mean.", "outcome": "States that aren't host-like lie at the Fermi level and pin it, so each dopant gives about 0.2 free electrons to the host's conduction band, or 1.9×10²⁰ cm⁻³. That is our estimate of what the band holds once it has one Fermi level with those states, whose own levels are held fixed. The run's coarse k-mesh counts 0.08. It's more sensitive still to the dopant's bonds, which are r²SCAN's in every method. ", "moment_bohr_magnetons": {"cell": 2.92, "in_the_dopant's_sphere": 2.22, "in_its_neighbours'": 0.11}, "undoped_gap_eV": 2.964, "gap_change_eV": 0.108, "conduction_edge": {"shift_eV": 0.082, "weight_kept_percent": 67, "on_the_dopant_percent": 15.0, "split_in_the_majority_spin_between": [{"shift_eV": -0.093, "weight_percent": 30}, {"shift_eV": 0.093, "weight_percent": 67}], "minority_spin_over_majority_eV": -0.021}, "valence_edge": {"shift_eV": -0.027, "weight_kept_percent": 99, "on_the_dopant_percent": 0.1, "minority_spin_over_majority_eV": 0.011}, "free_electrons": {"with_the_dopant": {"fermi_level_above_the_conduction_edge_eV": 0.405, "fermi_level_above_the_valence_edge_eV": 3.477, "absorption_edge's_rise_eV": 0.508}, "undoped_with_rigid_bands": {"fermi_level_above_the_conduction_edge_eV": 0.419, "absorption_edge's_rise_eV": 0.419, "optical_mass_in_electron_masses": 0.32, "optical_mass_by_axis": {"along a": 0.325, "along b": 0.324, "normal to a and b": 0.312}, "unscreened_plasma_energy_eV": 0.906, "states_at_the_fermi_level_per_eV_cm3": 7.6e+20}, "rigid_bands'_change_with_spin_orbit_coupling": {"fermi_level's_depth_eV": 0.0, "optical_mass_percent": 0}}, "conduction_band_at_the_level_that_one_electron_for_each_dopant_would_reach": {"slope_over_the_undoped_band's": 0.99, "with_only_the_seven_nearest_put_down_to_the_array": 0.99, "with_the_array's_own_slowing": 0.98, "weight_kept_percent": 98, "on_the_dopant_percent": 1.0, "mostly_in_its_shell": "d", "on_the_replaced_atom_when_undoped_percent": 1.3}, "scattering_potential_for_electrons_eV_ang3": 26.0, "impurity_bands_in_the_gap": [{"spin": "majority", "mean_eV": 2.94, "range_eV": [2.9, 2.95], "filled_percent": 100, "on_the_dopant_percent": 79, "on_its_neighbours_percent": 9, "can_hold_electrons": 1}], "dopant's_own_levels": [{"shell": "d", "lies": "in the gap", "spin": "majority", "mean_eV": 2.95, "range_eV": [2.9, 3.08], "filled_percent": 100, "on_the_dopant_percent": 79}, {"shell": "d", "lies": "in the conduction band", "spin": "majority", "mean_eV": 3.4, "range_eV": [3.36, 3.45], "filled_percent": 96, "on_the_dopant_percent": 77}, {"shell": "d", "lies": "in the conduction band", "spin": "minority", "mean_eV": 5.89, "range_eV": [5.43, 6.26], "filled_percent": 0, "on_the_dopant_percent": 56}], "energies_looked_at_eV": [-1.2, 6.6], "notes": ["The sampled k-points lie too far beyond this Fermi surface to give a mass with the dopant."]}, "TASK, a meta-GGA made for band gaps": {"k_mesh": "3×3×3, through Γ", "spin": "It was started with a moment, and the array's moments are all parallel. An edge's level is the two spins' mean.", "outcome": "It gives no free carriers.", "moment_bohr_magnetons": {"cell": 3.0, "in_the_dopant's_sphere": 2.41, "in_its_neighbours'": 0.0}, "undoped_gap_eV": 4.059, "gap_change_eV": 0.091, "conduction_edge": {"shift_eV": 0.071, "weight_kept_percent": 94, "on_the_dopant_percent": 2.3, "minority_spin_over_majority_eV": 0.022}, "valence_edge": {"shift_eV": -0.02, "weight_kept_percent": 99, "on_the_dopant_percent": 0.1, "minority_spin_over_majority_eV": 0.01}, "gap_between_the_cell's_filled_and_empty_bands_at_the_k_points_run_eV": 0.357, "conduction_band_at_the_level_that_one_electron_for_each_dopant_would_reach": {"slope_over_the_undoped_band's": 0.99, "with_only_the_seven_nearest_put_down_to_the_array": 0.99, "with_the_array's_own_slowing": 0.99, "weight_kept_percent": 98, "on_the_dopant_percent": 0.6, "mostly_in_its_shell": "d", "on_the_replaced_atom_when_undoped_percent": 1.3}, "scattering_potential_for_electrons_eV_ang3": 32.0, "impurity_bands_in_the_gap": [{"spin": "majority", "mean_eV": 3.33, "range_eV": [3.32, 3.33], "filled_percent": 100, "on_the_dopant_percent": 81, "on_its_neighbours_percent": 10, "can_hold_electrons": 1}, {"spin": "majority", "mean_eV": 3.78, "range_eV": [3.77, 3.78], "filled_percent": 100, "on_the_dopant_percent": 79, "on_its_neighbours_percent": 14, "can_hold_electrons": 2}], "dopant's_own_levels": [{"shell": "d", "lies": "in the gap", "spin": "majority", "mean_eV": 3.33, "range_eV": [3.32, 3.33], "filled_percent": 100, "on_the_dopant_percent": 81}, {"shell": "d", "lies": "in the gap", "spin": "majority", "mean_eV": 3.78, "range_eV": [3.77, 3.78], "filled_percent": 100, "on_the_dopant_percent": 79}, {"shell": "d", "lies": "in the conduction band", "spin": "minority", "mean_eV": 7.2, "range_eV": [6.92, 7.54], "filled_percent": 0, "on_the_dopant_percent": 52}], "energies_looked_at_eV": [-1.2, 7.6], "notes": ["The cell's own gap is narrower than that between these edges, since other states lie between them."]}, "LAK, a meta-GGA made for gaps and bonding": {"k_mesh": "3×3×3, through Γ", "spin": "It was started with a moment, and the array's moments are all parallel. An edge's level is the two spins' mean.", "outcome": "States that aren't host-like lie at the Fermi level and pin it, so each dopant gives about 0.04 free electrons to the host's conduction band, or 3.8×10¹⁹ cm⁻³. That is our estimate of what the band holds once it has one Fermi level with those states, whose own levels are held fixed. The run's coarse k-mesh counts 0.07. It's more sensitive still to the dopant's bonds, which are r²SCAN's in every method. ", "moment_bohr_magnetons": {"cell": 2.93, "in_the_dopant's_sphere": 2.27, "in_its_neighbours'": 0.12}, "undoped_gap_eV": 3.245, "gap_change_eV": 0.085, "conduction_edge": {"shift_eV": 0.06, "weight_kept_percent": 78, "on_the_dopant_percent": 10.0, "split_in_the_majority_spin_between": [{"shift_eV": 0.045, "weight_percent": 78}, {"shift_eV": 0.201, "weight_percent": 15}], "minority_spin_over_majority_eV": 0.029}, "valence_edge": {"shift_eV": -0.025, "weight_kept_percent": 99, "on_the_dopant_percent": 0.1, "minority_spin_over_majority_eV": 0.011}, "free_electrons": {"with_the_dopant": {"fermi_level_above_the_conduction_edge_eV": 0.147, "fermi_level_above_the_valence_edge_eV": 3.477, "absorption_edge's_rise_eV": 0.226}, "undoped_with_rigid_bands": {"fermi_level_above_the_conduction_edge_eV": 0.148, "absorption_edge's_rise_eV": 0.149, "optical_mass_in_electron_masses": 0.29, "optical_mass_by_axis": {"along a": 0.293, "along b": 0.292, "normal to a and b": 0.284}, "unscreened_plasma_energy_eV": 0.426, "states_at_the_fermi_level_per_eV_cm3": 4e+20}}, "conduction_band_at_the_level_that_one_electron_for_each_dopant_would_reach": {"slope_over_the_undoped_band's": 0.99, "with_only_the_seven_nearest_put_down_to_the_array": 0.99, "with_the_array's_own_slowing": 0.98, "weight_kept_percent": 98, "on_the_dopant_percent": 0.8, "mostly_in_its_shell": "d", "on_the_replaced_atom_when_undoped_percent": 1.3}, "scattering_potential_for_electrons_eV_ang3": 26.0, "impurity_bands_in_the_gap": [{"spin": "majority", "mean_eV": 2.95, "range_eV": [2.93, 2.95], "filled_percent": 100, "on_the_dopant_percent": 80, "on_its_neighbours_percent": 9, "can_hold_electrons": 1}], "dopant's_own_levels": [{"shell": "d", "lies": "in the gap", "spin": "majority", "mean_eV": 2.95, "range_eV": [2.93, 2.95], "filled_percent": 100, "on_the_dopant_percent": 80}, {"shell": "d", "lies": "in the conduction band", "spin": "majority", "mean_eV": 3.4, "range_eV": [3.36, 3.45], "filled_percent": 96, "on_the_dopant_percent": 78}, {"shell": "d", "lies": "in the conduction band", "spin": "minority", "mean_eV": 6.48, "range_eV": [6.03, 6.81], "filled_percent": 0, "on_the_dopant_percent": 51}], "energies_looked_at_eV": [-1.2, 6.8], "notes": ["The sampled k-points lie too far beyond this Fermi surface to give a mass with the dopant."]}, "no_result": {"HSE06": "It wasn't run in this cell."}, "agreement": "The methods disagree on the number of free carriers. At the undoped lattice the gap widens in r²SCAN, TASK and LAK."}, "run_times": ["PBEsol relaxation of a doped cell in VASP, 18 runs (30 to 60 atoms): 95 to 850 s each on 8 vCPUs (AMD EPYC, Intel Xeon).", "r²SCAN relaxation of a doped cell in VASP, 12 runs (30 to 100 atoms): 842 to 12,959 s each on 32 vCPUs (AMD EPYC, Intel Xeon).", "r²SCAN relaxation of a doped cell in VASP (30 atoms): 1,098 s on 16 vCPUs (AMD EPYC).", "r²SCAN bands of the doped cell in VASP (100 atoms): 2,512 s on 32 vCPUs (AMD EPYC).", "r²SCAN bands of the undoped cell in VASP (100 atoms): 1,295 s on 32 vCPUs (AMD EPYC).", "TASK bands of the doped cell in VASP (100 atoms): 2,295 s on 32 vCPUs (AMD EPYC).", "TASK bands of the undoped cell in VASP (100 atoms): 990 s on 32 vCPUs (AMD EPYC).", "LAK bands of the doped cell in VASP (100 atoms): 1,901 s on 32 vCPUs (AMD EPYC).", "LAK bands of the undoped cell in VASP (100 atoms): 1,536 s on 32 vCPUs (AMD EPYC).", "r²SCAN stress of the doped cell in VASP (100 atoms): 3,829 s on 32 vCPUs (AMD EPYC).", "r²SCAN stress of the undoped cell in VASP (100 atoms): 1,698 s on 32 vCPUs (AMD EPYC)."]}